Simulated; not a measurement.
{"formula": "CsLiSO4", "space_group": "Pnma", "property": "relaxed structure and ground state", "method": {"name": "rev-vdW-DF2", "program": "VASP 6.6.1", "in_general": "The crystal is relaxed with density functional theory in VASP, a plane-wave PAW code, using rev-vdW-DF2, a nonlocal van der Waals functional, with spin. DFT starts from a learned potential's guess (PET-MAD or PET-OMat) where that lies near the starting structure, and from the starting structure too where the guess goes far. A few collinear magnetic orders are tried wherever a moment survives, and the relaxation keeps the starting symmetry unless such an order lowers it. All this is at 0 K, for perfectly ordered crystals, without zero-point energy, spin–orbit coupling or a Hubbard U. VASP gives the energies, forces and stresses, and our own optimiser moves the atoms and the cell, with the stress corrected for the finite cutoff."}, "values": {"volume_Å3_per_atom": 16.12, "density_g_per_cm3": 3.47, "formation_energy_eV_per_atom": -1.995, "band_gap_eV": 5.3, "least_direct_gap_eV": 5.3, "magnetic_order": "none"}, "structure": {"cell": {"a": 8.602, "b": 5.465, "c": 9.604}, "sites": [["Cs", "4c", 0.0027, 0.25, 0.2192], ["Li", "4c", 0.319, 0.25, 0.9183], ["S", "4c", 0.2122, 0.25, 0.5792], ["O", "4c", 0.0398, 0.25, 0.5745], ["O", "4c", 0.2661, 0.25, 0.7265], ["O", "8d", 0.2256, 0.5277, 0.0073]], "relaxed_in": "rev-vdW-DF2", "starting_structure": "a measured one from the Crystallography Open Database", "before_relaxation": {"space_group": "Pnma", "cell": {"a": 8.82, "b": 5.456, "c": 9.456}, "sites": [["Cs", "4c", 0.0015, 0.25, 0.2157], ["Li", "4c", 0.331, 0.25, 0.916], ["S", "4c", 0.204, 0.25, 0.5831], ["O", "4c", 0.0412, 0.25, 0.594], ["O", "4c", 0.2632, 0.25, 0.726], ["O", "8d", 0.2391, 0.5325, 0.0101]]}}, "measured": ["Measured at an unlisted temperature: a = 8.820 Å, b = 5.456 Å and c = 9.456 Å (Doklady Akademii Nauk SSSR 247, 1384, 1979; COD 1530212). The relaxed volume is 0.8% smaller. In the measured cell, the relaxed fractional coordinates put every atom within 0.19 Å of its measured place."], "notes_on_the_results": {"notes": ["Relaxed CsLiSO₄: space group Pnma, 28 atoms in the primitive cell, 16.12 Å³ per atom, 3.47 g/cm³", "Neighbours: Cs has 11 O at 3.17 to 3.62 Å [4 more O at 3.82 to 3.86 Å]. Li has 4 O (2 at 1.90 and 2 at 1.92 Å) [LiO₄ tetrahedron, angles 105 to 114°]. S has 4 O (1 at 1.48, 1 at 1.49 and 2 at 1.50 Å). O1 has 1 S at 1.48 Å, 1 Li at 1.90 Å and 3 Cs (2 at 3.40 and 1 at 3.43 Å). O2 has 1 S at 1.49 Å, 1 Li at 1.90 Å and 4 Cs (2 at 3.38 and 2 at 3.62 Å). O3 has 1 S at 1.50 Å, 1 Li at 1.92 Å and 2 Cs at 3.17 and 3.18 Å. The shortest Cs–Li distance is 3.67 Å and Cs–S 3.80 Å.", "DFT ends in this structure both from the starting structure and from a learned potential's guess.", "Formation energy: −1.995 eV per atom, from bcc Cs (space group Im-3m), bcc Li (space group Im-3m), orthorhombic S₈ (space group Fddd) and O₂ molecules.", "Magnetism: no moments survive from a start with parallel spins.", "Band gap (rev-vdW-DF2): 5.30 eV, direct, at Γ."]}, "run_times": {"this_calculation": ["The learned potential PET-MAD, first guess at the structure, which DFT may not use (28 atoms): 19 s on 4 vCPUs (Intel Xeon).", "VASP, rev-vdW-DF2 single point, 3 runs (28 atoms): from 82 s (12 k-points, spin-polarised, light settings) to 2.8 min (54 k-points) on 32 vCPUs, summing to 5.9 min.", "The learned potential PET-OMat, finite-difference Hessian to precondition DFT's relaxation, 2 runs (28 atoms): 11 to 12 s each on 4 vCPUs (AMD EPYC).", "VASP, rev-vdW-DF2 relaxation, 2 runs (28 atoms, 12 k-points): 2.2 min (3 steps) and 6.5 min (5 steps) on 32 vCPUs.", "VASP, rev-vdW-DF2 single point with band energies (28 atoms, 24 k-points, bands at 39 k-points): 4.2 min on 32 vCPUs (AMD EPYC).", "Together these used 10 vCPU-hours."]}}